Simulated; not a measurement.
{"material": "P6₃mc BeO(10-10) on P4₂/mnm IrO₂(101)", "what": "A dielectric film's permittivity, and the inverse capacitance of its ideal interface, calculated in r²SCAN+rVV10", "check_against_measurements": "The interface capacitance from this method failed its check against measurements, so it is only an ideal, abrupt interface's and shouldn't be taken for a real device's. On six measured capacitors it did worse than guessing, being about 60 m²/F too low for two of amorphous Al₂O₃, for which sapphire stood in, and from 7 too low to 9 too high for the others. The permittivities were far better than guessing, but also missed the bars that were set beforehand: the static one through a few crystals with soft modes, and the electronic one narrowly.", "cell": {"method": "Both lattices are from r²SCAN+rVV10 in VASP, and the electrode is strained to fit the film. This is the pair's smallest fit, whose faces needn't be those that would grow. The learned potential PET-MAD, with D3's dispersion, relaxed 32 placings and chose the endings and how the two lie. r²SCAN+rVV10 in our DFT code then relaxed the stack to 0.01 eV/Å, within any symmetry that it nearly had, and with the electrode's last 3 Å held where that potential left it. The DFT runs have no spin. It wasn't searched for unstable modes, and nothing tests whether the two would react.", "film": {"bulk_lattice_lengths_A": [2.689, 2.689, 4.366], "atoms": 80, "thickness_between_outer_atoms_A": 21.8, "plane_at_the_interface_before_relaxing": "2 Be and 2 O"}, "electrode": {"bulk_lattice_lengths_A": [4.47, 4.47, 3.159], "atoms": 24, "thickness_between_outer_atoms_A": 9.5, "plane_at_the_interface_before_relaxing": "2 O", "strain_in_the_plane": "−1.8% and −2.3%"}, "shortest_distance_across": "1.59 Å, from the electrode's O to the film's Be"}, "definitions": "The permittivity is along the film's normal. For a film of thickness t, 1/C per area is t/(ε ε₀) plus this one interface's inverse capacitance, and a capacitor's other interface adds its own. t counts from where the film would begin if all its atoms had the density of its middle, and each Å by which that plane is moved into the film adds 11.29/ε m²/F. A negative value only means that the film acts thinner than t. The added oxide thickness is the same quantity in Å of SiO₂. The electrode's imperfect screening is included. A small part of that, the Fermi level's rise within its bands, was worked out from its levels outside the program. Here t counts from 0.61 Å above the electrode's highest atom. Our DFT code's own output counts t from the input's dielectric_boundary, midway between the two sides, and lacks that small part, so it prints another value.", "with_relaxed_ions": {"method": "r²SCAN+rVV10, on 6×5 k-points with 0.15 eV of Gaussian smearing. A charged sheet over the film draws in 3×10¹² electrons per cm², and the values come from a straight line through the potential's change in the film. The ions relax in its field, at 0 K, with the film free along its normal and in shear but clamped in its plane. Constant forces cancel those that the first relaxation left.", "program": "Our DFT code (PAW, 500 eV)", "known_error": "The permittivity was a median of 4% from measurements at room temperature, on 39 crystals, but four of the five measured above 30 came out 18 to 110% too high. The inverse capacitance failed its check, and in trials on about 40 stacks a thicker film, a tighter relaxation or an electrode's finer k-mesh moved it by up to 0.8 m²/F, but for one that then fell into another structure.", "errors_from_the_lines_bend_and_any_leak_alone": {"permittivity": 0.02, "inverse_capacitance_m2_per_F": 0.07}, "static_permittivity": 6.7, "inverse_interface_capacitance_m2_per_F": 0.3, "added_oxide_thickness_A": 0.1}, "with_frozen_ions": {"method": "r²SCAN+rVV10, on 6×5 k-points with 0.15 eV of Gaussian smearing. A charged sheet over the film draws in 3×10¹² electrons per cm², and the values come from a straight line through the potential's change in the film. The ions are frozen.", "program": "Our DFT code (PAW, 500 eV)", "known_error": "The permittivity was 5% too high on average, against 36 measured crystals. This inverse capacitance wasn't compared with measurements. A k-mesh twice as fine moved it by up to 0.3 m²/F on ten electrodes. VASP repeated it within 0.5 on five of the six stacks that had a value in both codes.", "errors_from_the_lines_bend_and_any_leak_alone": {"permittivity": 0.003, "inverse_capacitance_m2_per_F": 0.04}, "electronic_permittivity": 2.95, "inverse_interface_capacitance_m2_per_F": 1.0, "added_oxide_thickness_A": 0.3}, "bulk_crystal": {"method": "The dielectric response of the film's bulk crystal in r²SCAN+rVV10, along the film's normal, at 0 K and in a fixed cell", "program": "our DFT code", "known_error": "Against measurements, the electronic value was 5% too high on average (41 crystals). The static one was a median of 5% off (43), but up to 60% too high where a mode is soft, and over three times too high in rutile.", "pressure_at_this_lattice_GPa": -0.4, "static_permittivity": 6.71, "electronic_permittivity": 2.95}, "structure": {"about": "As relaxed above. The first 80 atoms are the film's.", "cell_in_the_plane_A": [[0.0, 4.366], [-5.377, 0.0]], "symbols": "Be O Be O Be O Be O Be O Be O Be O Be O Be O Be O Be O Be O Be O Be O Be O Be O Be O Be O Be O Be O Be O Be O Be O Be O Be O Be O Be O Be O Be O Be O Be O Be O Be O Be O Be O Be O Be O Be O Be O Be O O O Ir Ir O O O O Ir Ir O O O O Ir Ir O O O O Ir Ir O O", "positions_A": "-1.30 4.22 38.36; -1.30 2.73 38.58; 0.04 2.19 37.95; 0.04 0.53 37.88; 0.04 4.35 36.25; 0.04 2.72 36.28; -1.30 2.19 35.53; -1.30 0.53 35.52; -1.30 4.36 33.96; -1.30 2.71 33.96; 0.04 2.18 33.19; 0.04 0.53 33.19; 0.04 4.36 31.63; 0.04 2.71 31.63; -1.30 2.18 30.86; -1.30 0.53 30.86; -1.30 4.36 29.31; -1.30 2.71 29.31; 0.04 2.18 28.53; 0.04 0.53 28.53; 0.04 4.36 26.98; 0.04 2.71 26.98; -1.30 2.18 26.21; -1.30 0.53 26.21; -1.30 4.36 24.65; -1.30 2.71 24.66; 0.04 2.18 23.88; 0.04 0.53 23.88; 0.04 4.36 22.32; 0.05 2.72 22.33; -1.30 2.18 21.56; -1.30 0.53 21.54; -1.31 0.00 19.98; -1.28 2.72 20.02; -2.62 2.19 19.25; -2.66 0.54 19.18; 0.01 4.36 17.61; -5.23 2.71 17.75; -1.18 2.27 17.02; -1.40 0.68 16.80; -3.99 4.22 38.36; -3.99 2.73 38.58; -2.65 2.19 37.95; -2.65 0.53 37.88; -2.65 4.35 36.25; -2.65 2.72 36.28; -3.99 2.19 35.53; -3.99 0.53 35.52; -3.99 4.36 33.96; -3.99 2.71 33.96; -2.65 2.18 33.19; -2.65 0.53 33.19; -2.65 4.36 31.63; -2.65 2.71 31.63; -3.99 2.18 30.86; -3.99 0.53 30.86; -3.99 4.36 29.31; -3.99 2.71 29.31; -2.65 2.18 28.53; -2.65 0.53 28.53; -2.65 4.36 26.98; -2.65 2.71 26.98; -3.99 2.18 26.21; -3.99 0.53 26.21; -3.99 4.36 24.65; -3.99 2.71 24.66; -2.64 2.18 23.88; -2.65 0.53 23.88; -2.65 4.36 22.32; -2.64 2.72 22.34; -3.98 2.18 21.57; -3.99 0.53 21.54; -3.99 4.36 19.98; -3.97 2.72 20.03; -5.31 2.18 19.27; 0.03 0.53 19.19; -2.68 4.36 17.57; -2.58 2.74 17.72; -3.89 2.07 16.95; -4.08 0.42 16.80; -0.42 0.71 6.00; -3.11 0.20 6.00; -4.63 3.84 6.85; -1.94 1.43 6.85; -3.54 2.40 7.66; -0.85 2.87 7.66; -2.18 0.72 8.67; -4.87 0.18 8.67; -1.07 3.70 9.46; -3.76 1.57 9.46; -5.35 2.36 10.31; -2.66 2.90 10.30; -3.93 0.73 11.28; -1.24 0.17 11.27; -2.84 3.73 12.11; -0.14 1.54 12.11; -1.77 2.33 12.92; -4.46 2.94 12.93; -0.27 0.73 13.92; -2.96 0.17 13.91; -4.52 3.76 14.74; -1.83 1.52 14.72; -3.45 2.37 15.46; -0.76 2.88 15.51"}, "run_times": ["structure search with the learned potential PET-MAD and D3 (104 atoms): 219 s on 16 vCPUs (AMD EPYC).", "r²SCAN+rVV10 relaxation of the stack in our DFT code (104 atoms): 144 s on 16 vCPUs (AMD EPYC).", "r²SCAN+rVV10 gating of the stack with frozen ions in our DFT code (104 atoms): 237 s on 16 vCPUs (AMD EPYC).", "r²SCAN+rVV10 gating of the stack with relaxed ions in our DFT code (104 atoms): 762 s on 16 vCPUs (AMD EPYC).", "r²SCAN+rVV10 dielectric response of the bulk crystal in our DFT code (4 atoms): 13 s on 16 vCPUs (AMD EPYC)."]}